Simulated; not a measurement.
{"formula": "RbMgF3", "space_group": "Pm-3m", "property": "phonon spectrum", "method": {"name": "harmonic phonons by finite displacements in r²SCAN", "program": "The DFT code for the forces and phonopy 4.13 for the interpolation, with our own scripts for the force constants and sums", "known_error": "In our tests of r²SCAN on insulators without moments, the highest optical frequency at Γ, without any longitudinal shift, was typically 1.3% from the measured one (91 crystals) and the entropy at 298 K 1.2% (62), with nine in ten within about 6 and 4%, but one soft polar mode was 30% too low."}, "notes": ["The force constants are from frozen waves at 14 distinct wavevectors, on a superlattice that is at least 22 Å across.", "The LO–TO splitting is from Born charges and ε∞ found by perturbation theory with r²SCAN.", "The optical frequencies at Γ are without the shift of the longitudinal modes.", "The sums over the modes are given whether or not the crystal survives to each temperature, and leave out anharmonicity and thermal expansion.", "An instability between the calculated wavevectors could be missed, as could a weak one to a uniform strain.", "The Debye temperature is that of a Debye spectrum with the same mean frequency, and can lie far from the usual one, which rests on the sound waves.", "The dispersion's lines are in the reciprocal axes of the conventional cell, and run from Γ up to the wave that doubles the primitive cell. A point with * is interpolated, which is least sure for the lowest branches, and can make a real mode imaginary. At ζ = 0 the longitudinal modes have their shift for that direction.", "The remaining notes are on the crystal's structure and ground state.", "The gap of a halide in r²SCAN is typically 25 to 35% too narrow, by our tests."], "values": {"has_imaginary_modes": false, "highest_frequency_cm-1": 507, "optical_frequencies_at_gamma_cm-1": [155, 155, 155, 216, 216, 216, 291, 291, 291, 405, 405, 405], "highest_longitudinal_frequency_at_gamma_cm-1": 507, "frequencies_at_zone_boundary_cm-1": {"X": [102, 102, 135, 151, 151, 226, 230, 230, 230, 276, 276, 395, 403, 403, 447], "M": [106, 108, 108, 159, 219, 223, 223, 233, 233, 295, 311, 384, 384, 400, 434], "R": [117, 117, 117, 155, 155, 155, 286, 286, 286, 294, 294, 367, 367, 367, 460]}, "dispersion_cm-1": {"(ζ, 0, 0)": {"ζ = 0": [0, 0, 0, 155, 155, 172, 216, 216, 216, 291, 291, 346, 405, 405, 507], "ζ = 1/8*": [36, 36, 56, 155, 155, 181, 218, 218, 218, 289, 289, 348, 405, 405, 502], "ζ = 1/4": [69, 69, 100, 155, 155, 204, 221, 222, 222, 285, 285, 358, 404, 404, 487], "ζ = 3/8*": [93, 93, 126, 153, 153, 224, 224, 227, 227, 279, 279, 378, 403, 403, 464], "ζ = 1/2": [102, 102, 135, 151, 151, 226, 230, 230, 230, 276, 276, 395, 403, 403, 447]}, "(ζ, ζ, 0)": {"ζ = 0": [0, 0, 0, 155, 155, 172, 216, 216, 216, 291, 291, 346, 405, 405, 507], "ζ = 1/8*": [45, 51, 80, 156, 164, 177, 213, 219, 225, 288, 299, 350, 395, 405, 501], "ζ = 1/4": [79, 90, 119, 165, 179, 200, 204, 225, 250, 276, 318, 361, 374, 403, 481], "ζ = 3/8*": [101, 104, 115, 170, 191, 212, 219, 231, 256, 290, 310, 375, 375, 401, 453], "ζ = 1/2": [106, 108, 108, 159, 219, 223, 223, 233, 233, 295, 311, 384, 384, 400, 434]}, "(ζ, ζ, ζ)": {"ζ = 0": [0, 0, 0, 155, 155, 172, 216, 216, 216, 291, 291, 346, 405, 405, 507], "ζ = 1/8": [56, 56, 95, 164, 164, 177, 209, 226, 226, 297, 297, 351, 395, 395, 500], "ζ = 1/4": [95, 95, 117, 175, 175, 189, 231, 248, 248, 308, 308, 354, 373, 373, 484], "ζ = 3/8": [113, 113, 114, 166, 166, 166, 275, 275, 280, 301, 301, 355, 365, 365, 469], "ζ = 1/2": [117, 117, 117, 155, 155, 155, 286, 286, 286, 294, 294, 367, 367, 367, 460]}}, "density_of_states": {"bin_width_cm-1": 40, "percent_of_modes": [0, 2, 17, 3, 16, 12, 11, 12, 5, 11, 4, 5, 1]}, "mean_frequency_cm-1": 251, "mean_frequency_by_element_cm-1": {"Rb": 114, "Mg": 327, "F": 271}, "debye_temperature_of_the_mean_frequency_K": 482, "widest_gap_cm-1": 16, "branch_groups": [{"branches": 3, "range_cm-1": [0, 135], "kinetic_energy_percent": {"Rb": 89}}, {"branches": 8, "range_cm-1": [151, 319], "kinetic_energy_percent": {"F": 81, "Mg": 15}}, {"branches": 4, "range_cm-1": [335, 507], "kinetic_energy_percent": {"F": 57, "Mg": 43}}], "zero_point_energy_meV_per_atom": 46.7, "vibrational_free_energy_meV_per_atom": {"50 K": 46, "100 K": 45, "200 K": 33, "298 K": 11, "600 K": -94, "1000 K": -291}, "vibrational_entropy_J_per_K_mol_atoms": {"50 K": 1.4, "100 K": 6.2, "200 K": 16.6, "298 K": 24.7, "600 K": 40.9, "1000 K": 53.4}, "isochoric_heat_capacity_J_per_K_mol_atoms": {"50 K": 3.7, "100 K": 10.7, "200 K": 18.8, "298 K": 21.8, "600 K": 24.1, "1000 K": 24.6}, "isochoric_specific_heat_at_298_K_J_per_g_K": 0.652, "mean_on_site_force_constant_N_per_m": {"Rb": 73, "Mg": 166, "F": 92}, "rms_displacement_along_one_axis_at_298_K_Å": {"Rb": 0.091, "Mg": 0.076, "F": 0.094}, "rms_displacement_along_one_axis_at_0_K_Å": {"Rb": 0.043, "Mg": 0.05, "F": 0.061}}, "structure": {"cell": {"a": 4.06}, "sites": [["Rb", "1a", 0, 0, 0], ["Mg", "1b", 0.5, 0.5, 0.5], ["F", "3c", 0, 0.5, 0.5]], "relaxed_in": "r²SCAN", "starting_structure": "a calculated one from the Materials Project"}, "ground_state": {"method": "r²SCAN", "program": "dft", "energy_above_hull_meV_per_atom": 0, "magnetic_order": "none"}, "notes_on_the_results": {"notes": ["The zone's boundary is listed only where a wave doubles the cell. The softest mode there has 97% of its kinetic energy on Rb, and moves the atoms mostly across the wavevector. Rb moves furthest."]}, "run_times": {"this_property": ["r²SCAN single point, 25 runs: from 5 s (5 atoms, 128 k-points) to 19 s (20 atoms, 32 k-points) on 4 vCPUs, summing to 5.4 min.", "r²SCAN single point, 14 runs (40 atoms, 16 k-points): 11 to 15 s each on 16 vCPUs (AMD EPYC), summing to 2.9 min.", "r²SCAN DFPT permittivity and Born charges with their ground state (5 atoms, 128 k-points, further k-points of its own for the field's response): 8 s on 4 vCPUs (AMD EPYC).", "phonopy, phonon spectrum and thermal properties from given force constants (5 atoms): 1 s on 4 vCPUs (Intel Xeon).", "phonopy, phonon density of states from given force constants (5 atoms): 3 s on 4 vCPUs (Intel Xeon).", "phonopy, phonon dispersion from given force constants (5 atoms): 1 s on 4 vCPUs (Intel Xeon).", "Together these used 69 vCPU-minutes."]}}